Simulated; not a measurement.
{"series": "Core levels after adsorption of water and the alcohols, ROH, on amorphous Si₃N₄ with 4.3 NH₂ and 4.3 NH per nm²", "what_changes": "the group R", "about": "These values are gathered from the members' own records, and the series may have further members that aren't given here. A pair of members is compared in the methods that have both. The methods disagree on it if two put it in opposite orders, each by more than any stated margin, and it's otherwise too close to tell if one is within that margin. Signs are counted likewise. A percentage is null where the mean size is within the margin. Agreement between methods doesn't show that they're right.", "quantities": [{"quantity": "O 1s binding energy from the clean face's vacuum level, in eV", "methods_and_checks": ["Plane-wave PAW DFT in VASP 6.6.1, as the difference of total energies with and without a core hole, corrected on a surface for the hole's periodic images. Each functional takes the same structure, which r²SCAN+rVV10 in our DFT code relaxed, mostly from a learned potential's proposal. Each element's binding energies are tied to one measured line, so the functionals' agreement on their size shows little, and it's their changes between members that test them. The runs have a frozen core, and on our test molecules r²SCAN's 2p shifts of Al, Si, P and S were on average 6 to 7% larger than all-electron PySCF's, by up to 0.6 eV, and some metals' were off by as large a share or more. A small shift whose initial- and final-state parts nearly cancel can be off by a larger one. A member with unlike atoms of an element gives the sort that its note names. Unless the quantity names an element, that atom can be of another element from one member to the next, as the one that binds comes first. Outside metals each face has its own zero, its vacuum level, so a change of binding energy between faces includes that of their potentials, and spectra wouldn't show it as it stands. Members can differ in their site and coverage, and their own records have the known errors."], "members": [{"member": "MeOH", "note": "1s of O in MeOH (which has no bond to the surface), bonded to H and C; its sort is unchecked against measurements", "r²SCAN": 536.5, "HSE06": 536.49, "PBEsol": 536.49}, {"member": "EtOH", "note": "1s of O in EtOH (which has no bond to the surface), bonded to H and C; its sort is unchecked against measurements", "r²SCAN": 536.39, "HSE06": 536.38, "PBEsol": 536.4}, {"member": "iPrOH", "note": "1s of O in iPrOH (which has no bond to the surface), bonded to H and C; its sort is unchecked against measurements", "r²SCAN": 536.2, "HSE06": 536.19, "PBEsol": 536.21}], "agreement": {"margin": 0.1, "all methods": {"on_each_member's_sign": {"agree": 3, "disagree": 0}, "on_each_pair's_order": {"agree": 2, "disagree": 0, "too_close_to_tell": 1}}, "HSE06 against r²SCAN": {"on_each_member's_sign": {"agree": 3, "disagree": 0}, "on_each_pair's_order": {"agree": 3, "disagree": 0}, "mean_difference": -0.01, "mean_absolute_difference_as_percent_of_the_mean_size": 0.0, "mean_absolute_difference_in_changes_between_members_as_percent_of_their_mean_size": 0.0}, "PBEsol against r²SCAN": {"on_each_member's_sign": {"agree": 3, "disagree": 0}, "on_each_pair's_order": {"agree": 2, "disagree": 0, "too_close_to_tell": 1}, "mean_difference": 0.00333, "mean_absolute_difference_as_percent_of_the_mean_size": 0.0, "mean_absolute_difference_in_changes_between_members_as_percent_of_their_mean_size": 6.7}}}, {"quantity": "shift of the named atom's line from the free molecule's, in eV", "methods_and_checks": ["Plane-wave PAW DFT in VASP 6.6.1, as the difference of total energies with and without a core hole, corrected on a surface for the hole's periodic images. Each functional takes the same structure, which r²SCAN+rVV10 in our DFT code relaxed, mostly from a learned potential's proposal. Each element's binding energies are tied to one measured line, so the functionals' agreement on their size shows little, and it's their changes between members that test them. The runs have a frozen core, and on our test molecules r²SCAN's 2p shifts of Al, Si, P and S were on average 6 to 7% larger than all-electron PySCF's, by up to 0.6 eV, and some metals' were off by as large a share or more. A small shift whose initial- and final-state parts nearly cancel can be off by a larger one. A member with unlike atoms of an element gives the sort that its note names. Unless the quantity names an element, that atom can be of another element from one member to the next, as the one that binds comes first. Outside metals each face has its own zero, its vacuum level, so a change of binding energy between faces includes that of their potentials, and spectra wouldn't show it as it stands. Members can differ in their site and coverage, and their own records have the known errors."], "members": [{"member": "MeOH", "note": "1s of O in MeOH (which has no bond to the surface), bonded to H and C; counted from free MeOH's O bonded to H and C; its sort is unchecked against measurements", "r²SCAN": -2.6, "HSE06": -2.61, "PBEsol": -2.69}, {"member": "EtOH", "note": "1s of O in EtOH (which has no bond to the surface), bonded to H and C; counted from free EtOH's O bonded to H and C; its sort is unchecked against measurements", "r²SCAN": -2.37, "HSE06": -2.38, "PBEsol": -2.44}, {"member": "iPrOH", "note": "1s of O in iPrOH (which has no bond to the surface), bonded to H and C; counted from free iPrOH's O bonded to H and C; its sort is unchecked against measurements", "r²SCAN": -2.29, "HSE06": -2.3, "PBEsol": -2.35}], "agreement": {"margin": 0.1, "all methods": {"on_each_member's_sign": {"agree": 3, "disagree": 0}, "on_each_pair's_order": {"agree": 2, "disagree": 0, "too_close_to_tell": 1}}, "HSE06 against r²SCAN": {"on_each_member's_sign": {"agree": 3, "disagree": 0}, "on_each_pair's_order": {"agree": 2, "disagree": 0, "too_close_to_tell": 1}, "mean_difference": -0.01, "mean_absolute_difference_as_percent_of_the_mean_size": 0.4, "mean_absolute_difference_in_changes_between_members_as_percent_of_their_mean_size": 0.0}, "PBEsol against r²SCAN": {"on_each_member's_sign": {"agree": 3, "disagree": 0}, "on_each_pair's_order": {"agree": 2, "disagree": 0, "too_close_to_tell": 1}, "mean_difference": -0.0733, "mean_absolute_difference_as_percent_of_the_mean_size": 3.0, "mean_absolute_difference_in_changes_between_members_as_percent_of_their_mean_size": 9.7}}}, {"quantity": "C 1s binding energy from the clean face's vacuum level, in eV", "methods_and_checks": ["Plane-wave PAW DFT in VASP 6.6.1, as the difference of total energies with and without a core hole, corrected on a surface for the hole's periodic images. Each functional takes the same structure, which r²SCAN+rVV10 in our DFT code relaxed, mostly from a learned potential's proposal. Each element's binding energies are tied to one measured line, so the functionals' agreement on their size shows little, and it's their changes between members that test them. The runs have a frozen core, and on our test molecules r²SCAN's 2p shifts of Al, Si, P and S were on average 6 to 7% larger than all-electron PySCF's, by up to 0.6 eV, and some metals' were off by as large a share or more. A small shift whose initial- and final-state parts nearly cancel can be off by a larger one. A member with unlike atoms of an element gives the sort that its note names. Unless the quantity names an element, that atom can be of another element from one member to the next, as the one that binds comes first. Outside metals each face has its own zero, its vacuum level, so a change of binding energy between faces includes that of their potentials, and spectra wouldn't show it as it stands. Members can differ in their site and coverage, and their own records have the known errors."], "members": [{"member": "MeOH", "note": "1s of C in MeOH (which has no bond to the surface), bonded to 3 H and O; its sort is unchecked against measurements", "r²SCAN": 290.62, "HSE06": 290.64, "PBEsol": 290.52}, {"member": "EtOH", "note": "1s of C in EtOH (which has no bond to the surface), bonded to 2 H, O and C; its sort is unchecked against measurements", "r²SCAN": 290.84, "HSE06": 290.87, "PBEsol": 290.79}, {"member": "iPrOH", "note": "1s of C in iPrOH (which has no bond to the surface), bonded to H, O and 2 C; its sort is unchecked against measurements", "r²SCAN": 290.78, "HSE06": 290.83, "PBEsol": 290.78}], "agreement": {"margin": 0.1, "all methods": {"on_each_member's_sign": {"agree": 3, "disagree": 0}, "on_each_pair's_order": {"agree": 2, "disagree": 0, "too_close_to_tell": 1}}, "HSE06 against r²SCAN": {"on_each_member's_sign": {"agree": 3, "disagree": 0}, "on_each_pair's_order": {"agree": 2, "disagree": 0, "too_close_to_tell": 1}, "mean_difference": 0.0333, "mean_absolute_difference_as_percent_of_the_mean_size": 0.0, "mean_absolute_difference_in_changes_between_members_as_percent_of_their_mean_size": 13.6}, "PBEsol against r²SCAN": {"on_each_member's_sign": {"agree": 3, "disagree": 0}, "on_each_pair's_order": {"agree": 2, "disagree": 0, "too_close_to_tell": 1}, "mean_difference": -0.05, "mean_absolute_difference_as_percent_of_the_mean_size": 0.0, "mean_absolute_difference_in_changes_between_members_as_percent_of_their_mean_size": 45.5}}}]}